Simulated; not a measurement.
{"material": "amorphous SiO₂/largely crystalline HfO₂ with an oxide layer of U", "family": "dipole layers between amorphous silica and largely crystalline hafnia", "design": {"dopant": "U", "codopant": null, "share": 50}, "added_cations_1e14_per_cm2": {"U": 7.26}, "method": "Learned potentials made this structure. NEP89 quenched the two films, and PET-MAD relaxed them, and then, with every mass set to 25 u, melted the middle of the stack at 5000 K, held it at 3200 K for 4.5 ps, cooled it to 1400 K in 9 ps and then to 100 K, and relaxed it. r²SCAN at 500 eV (PAW, Γ point, dipole correction) then relaxed it for up to 12 steps, towards 0.12 eV/Å. Atoms tagged 0 stayed where the potentials put them, and those tagged 2 moved as one body. The undoped stacks' and crystalline oxides' values were calculated beforehand in the DFT code, with the same PAW files. A threshold shift is the vacuum step of a blank, which is the same stack with a layer of HfO₂, less this stack's.", "check_against_measurements": "This method missed its check: for six elements, differences between mean shifts were 0.32 V off, where 0.25 was allowed and predicting no change gives 0.44. That supports a large change's direction, and not its size. The other quantities are unchecked. No measured shift was compared for U.", "limits": "There is no silicon channel, gate metal or fixed charge, and the layer was put at the interface by hand. The potentials have no explicit long-range electrostatics. PET-MAD's energies favour large dipoles more than r²SCAN's do, so it probably exaggerates differences between layers. The slab's free faces can set its gap. The melt's height is fixed by an assumed volume for each oxide, which the added thickness mostly repeats.", "note": "This is one small glass. Its step scatters from glass to glass by 0.6 to 1.2 V, depending on the layer, so only the mean of many is a prediction. A state's shares are as the DFT code divides it among the atoms, and another division would give other shares.", "zero_of_the_shifts": "The blank only adds HfO₂ to HfO₂, which should shift nothing, yet its vacuum step lies 0.26 ± 0.05 V from that of the stack with no layer, for an unknown cause. So the zero of these shifts is unsure by about that much, and those from the blank were mostly more negative than the measured ones.", "threshold_shift_of_all_cells_V": {"mean": -0.264, "standard_error": 0.067, "cells": 119, "mean_from_the_stack_with_no_layer": -0.005}, "r2SCAN": {"vacuum_step_hafnia_less_silica_eV": -0.87, "slab_gap_eV": 0.908, "highest_filled_state_shares": {"O": 0.95, "Si": 0.0, "Hf": 0.05, "U": 0.0}, "lowest_empty_state_shares": {"O": 0.09, "Si": 0.0, "Hf": 0.0, "U": 0.91}, "threshold_shift_V": -0.774, "largest_force_left_eV_per_angstrom": 1.487, "dopants": {"U": {"effective_coordination_number": 4.49, "oxygen_bond_angstrom": 2.015, "share_of_its_oxygens_on_Si": 0.29, "share_of_its_oxygens_on_Hf": 0.38}}, "Si_O_Si_bridges": 41, "oxygens_on_one_Si": 14, "O_O_bonds": 0}, "structure_from_the_learned_potentials": {"cell_angstrom": [10.5, 10.5, 31.0], "elements": "O O O O O O Si Si Si O O O Si O Si Si Si Si O O O O O Si O O O Si O O Si O O O Si O O O Si O O Si O O O O O Si Si O Si O O O O O Si O O Si O Si O Si Si Si O O Si O O O O Hf Hf O Hf Hf O O Hf O O O Hf O O O O O O O Hf O Hf O O O O O Hf Hf O O O Hf Hf Hf O Hf O Hf O O O Hf O Hf O O O O O Hf O O O O O Hf O O Hf O Hf O O O Hf O O Hf Hf O O O O U O O O O O O O O U O O U O O U U O O O O U O O O U O O U", "tags": "11001100000011010001100001110101101101101100000100001011100001010101011112222112122221212122212121222122211211112112121221211112221211111111221211111111111111111111111111111111", "positions_angstrom": [[9.996, 5.157, 12.757], [3.822, 5.707, 11.238], [2.245, 6.961, 6.192], [9.739, 0.756, 5.405], [3.462, 2.642, 11.235], [0.336, 4.058, 19.806], [4.377, 3.445, 6.973], [8.325, 4.834, 6.754], [2.793, 5.748, 7.12], [3.972, 4.904, 6.341], [1.731, 2.239, 9.043], [9.006, 8.667, 5.733], [2.756, 5.935, 12.479], [4.652, 9.026, 12.531], [6.05, 4.673, 8.981], [6.722, 0.407, 12.144], [5.438, 9.182, 6.809], [8.047, 7.608, 6.53], [8.058, 1.578, 7.176], [1.128, 3.773, 11.126], [3.793, 8.07, 10.317], [2.16, 9.079, 7.942], [0.265, 2.458, 6.982], [9.608, 6.411, 8.764], [4.755, 3.789, 8.533], [6.856, 3.694, 9.98], [9.981, 1.622, 15.691], [0.791, 10.176, 11.473], [3.973, 8.956, 6.134], [0.929, 10.049, 14.771], [6.451, 1.424, 7.054], [9.142, 3.479, 11.118], [9.235, 2.465, 17.843], [10.213, 9.863, 7.612], [10.368, 6.393, 11.766], [1.247, 1.201, 11.283], [1.187, 9.284, 5.535], [5.644, 6.117, 9.556], [5.272, 6.356, 16.864], [9.506, 5.06, 7.866], [9.541, 6.221, 10.372], [10.361, 3.661, 12.154], [5.422, 9.258, 8.452], [1.712, 4.614, 7.592], [3.032, 2.526, 6.859], [6.487, 8.022, 6.403], [5.645, 2.652, 6.342], [4.111, 6.586, 9.873], [9.346, 2.083, 6.316], [3.34, 6.514, 8.433], [2.411, 8.58, 6.406], [6.914, 4.845, 7.6], [6.516, 10.166, 10.701], [8.411, 7.38, 8.139], [0.412, 9.496, 10.047], [0.502, 6.967, 15.397], [1.935, 2.466, 10.624], [0.404, 7.352, 8.536], [8.251, 6.157, 5.816], [1.647, 2.975, 7.614], [6.047, 0.08, 6.25], [3.651, 9.318, 11.313], [5.942, 1.275, 8.586], [7.587, 3.193, 11.335], [10.173, 9.781, 5.991], [5.477, 10.489, 9.5], [8.738, 3.546, 5.832], [4.055, 0.075, 10.316], [0.667, 8.96, 8.556], [7.692, 1.626, 11.732], [2.172, 9.437, 11.924], [2.933, 1.819, 20.306], [7.516, 9.448, 19.984], [2.103, 4.513, 24.062], [9.1, 4.506, 24.069], [0.352, 0.371, 23.771], [0.357, 7.096, 25.164], [5.719, 5.574, 20.135], [5.442, 7.092, 21.39], [7.355, 5.622, 23.784], [7.394, 2.809, 21.422], [7.355, 0.372, 23.778], [5.606, 5.952, 25.595], [0.336, 3.093, 23.58], [3.853, 1.843, 25.164], [0.318, 6.566, 20.035], [2.102, 0.703, 25.581], [7.212, 4.138, 19.719], [5.6, 3.141, 25.548], [8.24, 7.105, 14.502], [2.112, 8.396, 25.527], [3.871, 8.345, 23.575], [0.348, 1.844, 25.163], [4.04, 5.508, 16.152], [3.862, 7.098, 25.163], [8.255, 4.079, 15.14], [9.107, 8.393, 25.541], [3.927, 4.528, 19.944], [2.108, 5.956, 25.587], [2.095, 3.143, 25.53], [5.607, 9.758, 24.059], [0.392, 8.093, 21.434], [9.103, 0.698, 25.588], [3.856, 0.372, 23.769], [5.612, 8.394, 25.538], [5.887, 0.174, 19.967], [5.659, 8.718, 14.137], [5.606, 4.507, 24.071], [5.466, 7.823, 16.159], [3.939, 3.152, 21.471], [2.863, 7.758, 16.695], [7.424, 8.085, 21.46], [5.598, 0.698, 25.586], [1.847, 5.199, 18.027], [2.251, 4.312, 21.901], [7.351, 1.844, 25.171], [5.701, 9.559, 21.885], [9.102, 9.757, 24.062], [2.046, 9.53, 21.907], [9.11, 5.951, 25.592], [3.861, 3.094, 23.582], [1.089, 4.058, 15.789], [3.859, 5.62, 23.779], [4.176, 9.397, 16.932], [9.147, 6.974, 21.774], [0.293, 1.352, 19.702], [5.899, 6.596, 13.648], [9.094, 3.141, 25.546], [7.349, 3.091, 23.586], [2.105, 9.762, 24.055], [5.664, 4.311, 21.905], [0.353, 5.619, 23.778], [3.866, 8.441, 21.528], [2.454, 7.076, 21.12], [9.122, 5.482, 20.306], [8.788, 4.326, 21.858], [9.172, 9.437, 21.927], [0.268, 9.364, 19.873], [1.98, 5.334, 20.164], [7.491, 6.645, 19.955], [0.351, 8.344, 23.578], [7.359, 7.098, 25.17], [9.119, 0.338, 20.392], [7.361, 8.342, 23.58], [8.861, 1.561, 21.853], [2.819, 1.827, 14.168], [10.118, 10.199, 12.562], [2.147, 6.151, 15.802], [5.498, 1.804, 21.228], [5.43, 10.352, 18.078], [1.717, 2.08, 17.383], [2.441, 10.12, 17.785], [5.268, 3.677, 14.496], [4.59, 10.008, 15.154], [5.416, 1.268, 12.695], [6.227, 2.66, 17.207], [1.942, 0.252, 19.595], [9.98, 7.733, 12.573], [2.902, 6.883, 13.773], [4.404, 3.047, 12.99], [7.508, 1.463, 19.722], [2.848, 4.463, 13.216], [0.549, 3.564, 17.798], [1.098, 1.64, 14.957], [0.095, 2.644, 13.33], [6.595, 5.468, 16.522], [5.073, 6.478, 18.443], [3.872, 9.701, 19.988], [9.707, 8.837, 14.243], [9.116, 4.948, 17.967], [7.165, 9.838, 13.305], [8.982, 9.481, 15.741], [7.651, 3.686, 17.518], [1.462, 6.406, 11.597], [6.775, 4.005, 12.486], [7.222, 5.37, 14.282]]}, "structure_after_r2SCAN": {"cell_angstrom": [10.5, 10.5, 31.0], "elements": "O O O O O O Si Si Si O O O Si O Si Si Si Si O O O O O Si O O O Si O O Si O O O Si O O O Si O O Si O O O O O Si Si O Si O O O O O Si O O Si O Si O Si Si Si O O Si O O O O Hf Hf O Hf Hf O O Hf O O O Hf O O O O O O O Hf O Hf O O O O O Hf Hf O O O Hf Hf Hf O Hf O Hf O O O Hf O Hf O O O O O Hf O O O O O Hf O O Hf O Hf O O O Hf O O Hf Hf O O O O U O O O O O O O O U O O U O O U U O O O O U O O O U O O U", "tags": "11001100000011010001100001110101101101101100000100001011100001010101011112222112122221212122212121222122211211112112121221211112221211111111221211111111111111111111111111111111", "positions_angstrom": [[10.362, 5.366, 12.922], [3.71, 5.762, 11.242], [2.245, 6.961, 6.192], [9.739, 0.756, 5.405], [3.296, 2.74, 11.207], [-0.05, 4.853, 19.658], [4.377, 3.445, 6.973], [8.325, 4.834, 6.754], [2.793, 5.748, 7.12], [3.972, 4.904, 6.341], [1.731, 2.239, 9.043], [9.006, 8.667, 5.733], [2.544, 6.033, 12.378], [4.658, 9.133, 12.484], [6.05, 4.673, 8.981], [6.634, 0.608, 12.082], [5.438, 9.182, 6.809], [8.047, 7.608, 6.53], [8.058, 1.578, 7.176], [0.853, 3.74, 11.143], [3.801, 8.1, 10.313], [2.16, 9.079, 7.942], [0.265, 2.458, 6.982], [9.608, 6.411, 8.764], [4.755, 3.789, 8.533], [6.97, 3.79, 9.962], [10.17, 1.616, 16.24], [0.772, 10.195, 11.428], [3.973, 8.956, 6.134], [0.617, 10.314, 14.597], [6.451, 1.424, 7.054], [8.872, 3.899, 11.753], [8.566, 3.203, 17.101], [10.213, 9.863, 7.612], [10.321, 6.492, 11.744], [1.133, 1.236, 11.308], [1.187, 9.284, 5.535], [5.61, 6.094, 9.603], [4.817, 6.776, 16.761], [9.506, 5.06, 7.866], [9.484, 6.2, 10.37], [10.333, 3.811, 12.444], [5.422, 9.258, 8.452], [1.712, 4.614, 7.592], [3.032, 2.526, 6.859], [6.487, 8.022, 6.403], [5.645, 2.652, 6.342], [4.083, 6.603, 9.876], [9.346, 2.083, 6.316], [3.34, 6.514, 8.433], [2.411, 8.58, 6.406], [6.914, 4.845, 7.6], [6.489, 10.282, 10.692], [8.411, 7.38, 8.139], [0.418, 9.504, 10.025], [0.036, 7.516, 15.283], [1.772, 2.514, 10.632], [0.404, 7.352, 8.536], [8.251, 6.157, 5.816], [1.647, 2.975, 7.614], [6.047, 0.08, 6.25], [3.625, 9.364, 11.284], [5.942, 1.275, 8.586], [7.41, 3.392, 11.455], [10.173, 9.781, 5.991], [5.444, 10.508, 9.476], [8.738, 3.546, 5.832], [4.01, 0.109, 10.269], [0.667, 8.96, 8.556], [7.615, 1.819, 11.706], [2.146, 9.488, 11.918], [2.208, 2.61, 20.265], [7.11, 10.383, 19.746], [1.637, 5.418, 23.826], [8.634, 5.412, 23.832], [-0.115, 1.276, 23.535], [-0.11, 8.001, 24.928], [5.191, 6.466, 20.029], [4.982, 8.044, 21.203], [6.888, 6.527, 23.548], [6.9, 3.726, 21.269], [6.888, 1.278, 23.542], [5.139, 6.858, 25.359], [-0.131, 3.998, 23.344], [3.386, 2.748, 24.927], [-0.132, 7.439, 19.852], [1.635, 1.608, 25.345], [6.609, 4.983, 19.608], [5.134, 4.046, 25.312], [7.456, 7.616, 14.23], [1.645, 9.301, 25.291], [3.404, 9.25, 23.339], [-0.119, 2.75, 24.927], [3.559, 5.946, 16.097], [3.395, 8.003, 24.927], [7.871, 4.498, 14.891], [8.64, 9.299, 25.305], [3.448, 5.303, 19.718], [1.641, 6.862, 25.351], [1.628, 4.048, 25.294], [5.14, 10.663, 23.823], [-0.043, 9.05, 21.198], [8.636, 1.603, 25.352], [3.389, 1.278, 23.533], [5.145, 9.3, 25.302], [5.438, 1.052, 19.66], [5.72, 8.89, 14.068], [5.14, 5.412, 23.835], [5.128, 8.172, 15.987], [3.411, 3.964, 21.248], [2.49, 8.373, 16.393], [6.978, 8.982, 21.221], [5.131, 1.603, 25.35], [1.284, 6.035, 17.817], [1.807, 5.253, 21.67], [6.884, 2.749, 24.934], [5.217, 10.519, 21.546], [8.636, 10.662, 23.825], [1.605, 10.322, 21.778], [8.643, 6.856, 25.356], [3.394, 3.999, 23.346], [0.413, 4.713, 15.867], [3.392, 6.525, 23.542], [3.961, 9.896, 16.602], [8.68, 7.902, 21.519], [-0.314, 2.309, 18.979], [5.227, 6.656, 13.656], [8.627, 4.046, 25.31], [6.882, 3.996, 23.349], [1.638, 10.667, 23.819], [5.13, 5.171, 21.724], [-0.114, 6.524, 23.542], [3.37, 9.444, 21.271], [2.12, 8.012, 20.68], [8.654, 6.371, 20.063], [8.301, 5.214, 21.609], [8.778, 10.351, 21.642], [-0.016, 10.421, 19.653], [1.573, 6.241, 19.926], [6.986, 7.501, 19.756], [-0.116, 9.249, 23.342], [6.892, 8.003, 24.934], [8.726, 1.196, 20.051], [6.894, 9.248, 23.344], [8.369, 2.444, 21.46], [2.78, 1.914, 14.254], [9.95, 10.186, 12.348], [1.702, 6.694, 15.678], [5.034, 2.713, 20.85], [5.095, 10.892, 17.834], [1.654, 2.935, 17.554], [2.194, 11.002, 17.049], [5.009, 3.874, 14.535], [4.752, 10.415, 14.953], [5.292, 1.429, 12.597], [5.128, 3.503, 17.725], [1.554, 1.323, 18.902], [9.694, 7.748, 12.531], [2.477, 7.019, 13.665], [4.205, 3.147, 12.981], [7.101, 2.373, 19.228], [2.662, 4.562, 13.133], [-0.068, 4.308, 17.724], [1.154, 1.671, 15.224], [0.112, 2.755, 13.596], [6.115, 5.825, 16.443], [4.549, 7.201, 18.271], [3.306, 10.762, 19.648], [9.339, 9.113, 14.041], [8.591, 5.442, 18.023], [7.174, 10.125, 13.254], [8.59, 9.677, 15.56], [6.919, 3.976, 17.666], [1.383, 6.589, 11.366], [6.278, 4.115, 12.396], [6.649, 5.611, 14.213]]}, "run_times": ["melt and quench of 2 cells with the learned potential PET-MAD, 64 runs (176 atoms): 2,322 to 5,152 s each on 4 vCPUs (AMD EPYC, Intel Xeon).", "r²SCAN relaxation, 127 runs (176 atoms): 468 to 9,899 s each on 16 vCPUs (AMD EPYC, Intel Xeon).", "HSE06 single point, 4 runs (176 atoms): 691 to 1,403 s each on 16 vCPUs (AMD EPYC, Intel Xeon)."]}